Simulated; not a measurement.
{"formula": "CoPd3Al6", "space_group": "P3m1", "property": "orbital make-up of the electronic states", "method": {"name": "r²SCAN, with Löwdin's projections of the states", "program": "our DFT code", "known_error": "In our tests on 61 crystals, our DFT code and VASP agreed within 0.05 eV on a centre and 1 point on a share nine times in ten, but another choice of orbitals often changes a share by 10 to 60% of itself, and typically moves a centre by 0.1 eV, or by 0.3 for an early metal's d and 0.7 for a metal's p."}, "notes": ["Our DFT code projects the states on free atoms' orbitals, made orthogonal by Löwdin's method, and our own script averages over energy, so counts and shares are approximate.", "A shell's centre is the mean energy of the middle 80% of its filled states, over all its element's atoms, and its marks are the means around their 10% and 90% points. Its count includes its share of the bonds, so a formally empty shell has one too.", "Energies are from the Fermi level, and states are counted down to −12 eV, or −17 for Al 3p. A shell may have gaps between its marks, so its centre is a mean and needn't be a level. Weight in a distant band can pull a mark far out, and the centre too.", "Densities of states are of both spins, and are converged to about 5%, except beside narrow peaks and in dips. Those at the Fermi level are averaged over about 0.1 eV, so beside a steep edge they take in its tail.", "The rest of the states lies in shells that aren't named, such as most elements' outer s, or in no orbital, as between the atoms. Most metals' empty p shells aren't projected on, so their neighbours' counts and shares take in part of that weight.", "The remaining notes are on the crystal's structure and ground state.", "r²SCAN puts the magnetic metals Cr, Fe and Co too low in energy beside many of their compounds, so one that has been made can seem unstable, most of all where that element is among its competing phases."], "structure": {"cell": {"a": 4.148, "c": 10.231}, "sites": [["Co", "1a", 0, 0, 0], ["Pd", "1a", 0, 0, 0.4964], ["Pd", "1b", "1/3", "2/3", 0.1508], ["Pd", "1b", "1/3", "2/3", 0.6561], ["Al", "1a", 0, 0, 0.2439], ["Al", "1a", 0, 0, 0.7664], ["Al", "1b", "1/3", "2/3", 0.3956], ["Al", "1b", "1/3", "2/3", 0.9041], ["Al", "1c", "2/3", "1/3", 0.0509], ["Al", "1c", "2/3", "1/3", 0.5772]], "relaxed_in": "r²SCAN", "starting_structure": "a calculated one, made by putting other elements into a structure from the Materials Project or the Crystallography Open Database and relaxing it with the learned potential PET-OMat"}, "values": {"filled_shells": {"Co 3d": {"electrons_per_atom": 8.1, "centre_eV": -1.36, "lower_mark_eV": -3.0, "upper_mark_eV": -0.5}, "Pd 4d": {"electrons_per_atom": 9.3, "centre_eV": -4.24, "lower_mark_eV": -6.0, "upper_mark_eV": -2.4}, "Al 3p": {"electrons_per_atom": 2.1, "centre_eV": -3.58, "lower_mark_eV": -7.4, "upper_mark_eV": -0.6}}, "states_at_the_fermi_level_per_eV_per_atom": 0.31, "mean_states_per_eV_per_atom_in_ranges_from_the_fermi_level": {"−1.5 to 0 eV": 0.64, "−0.3 to 0 eV": 0.39, "0 to 0.3 eV": 0.26, "0 to 1.5 eV": 0.22}, "shares_at_the_fermi_level_percent": {"Al 3p": 48, "Co 3d": 26, "Pd 4d": 12, "the rest": 14}, "states_at_the_fermi_level_per_eV_per_atom_of_its_element": {"Co 3d": 0.79, "Pd 4d": 0.13, "Al 3p": 0.25}}, "ground_state": {"method": "r²SCAN", "program": "our DFT code", "energy_above_hull_meV_per_atom": 39, "magnetic_order": "none"}, "notes_on_the_results": {"notes": ["Within 1.5 eV of the Fermi level the density of states, per eV and atom and averaged over about 0.1 eV, is highest (0.83) at −1.00 eV. It stays above half of that from −2.38 to −0.18 eV, which reaches beyond those 1.5 eV. Within 1.5 eV of the Fermi level it is lowest (0.19) at +1.10 eV."]}, "run_times": {"this_property": ["Our DFT code, r²SCAN single point with density of states (10 atoms, 400 k-points, 2,268-point k-mesh for the density of states): 24 s on 16 vCPUs (AMD EPYC)."]}}